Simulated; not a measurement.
{"formula": "K2VCl6", "space_group": "Immm", "property": "refractive index and optical absorption", "method": {"name": "r²SCAN+U+rVV10 by independent particles, moved to HSE06's gap, without excitons, local fields, phonons or spin–orbit coupling", "program": "dft", "known_error": "We have no test on magnets, and in our tests on 54 other crystals with direct gaps over 1.2 eV, it missed the refractive index measured below the gap by 3% on average."}, "notes": ["HSE06 can hold up moments and open a false gap in a compound that is really a metal, as many with one d electron or a mixed valence are.", "The onsets share the error of HSE06's gap. In our tests on 44 magnetic insulators of 3d metals, HSE06 missed the measured gap, mostly an edge of absorption, by 0.7 eV on average, and was usually too wide.", "Coordinates of k are in the reciprocal axes of the conventional cell.", "The remaining notes are on the crystal's structure and ground state.", "In our tests on five chlorides and bromides, the gap in r²SCAN with a U was up to 1.5 eV too narrow.", "r²SCAN+U+rVV10 can choose the wrong magnetic order, or give one to a crystal that really has none.", "A U can give moments to a compound with one d electron that really has none, as it does the metal SrVO₃, and VO₂, whose ions really pair.", "With a U, an order of the d orbitals can distort a crystal far more than it really does."], "caution": "Some of these results are doubtful; see the notes after them.", "structure": {"cell": {"a": 6.715, "b": 6.768, "c": 9.815}, "sites": [["K", "4i", 0, 0, 0.2507], ["V", "2b", 0, 0.5, 0.5], ["Cl", "4j", 0.5, 0, 0.2376], ["Cl", "8n", 0.2587, 0.2416, 0]], "relaxed_in": "r²SCAN+U+rVV10 (U = 1 eV on V)", "starting_structure": "a calculated one from the Materials Project"}, "values": {"refractive_index_at_long_wavelengths": 1.92, "electronic_permittivity": 3.7, "refractive_index_at_589_nm": 2.05, "refractive_index_at_589_nm_by_polarisation": {"along a": 2.09, "along b": 2.05, "along c": 2.0}, "birefringence_at_long_wavelengths": 0.068, "birefringence_at_589_nm": 0.097, "abbe_number": null, "onset_of_direct_absorption_at_1_per_μm_eV": 2.67, "onset_above_band_gap_eV": 0.45, "onset_of_direct_absorption_at_10_per_μm_eV": 2.74, "direct_absorption_at_589_nm_per_μm": 0, "efficiency_of_an_ideal_solar_cell_0.5_μm_thick_by_direct_absorption_percent": 7.2}, "ground_state": {"method": "r²SCAN+U+rVV10", "program": "dft", "energy_above_hull_meV_per_atom": 0, "magnetic_order": "ferromagnetic", "kind_of_order_is_decided_in_this_method": false}, "notes_on_the_results": {"notes": ["Every transition is moved up by 1.37 eV, which makes the least direct gap 2.24 eV, as in HSE06. That is also its band gap, to within 0.02 eV.", "The transition across r²SCAN+U+rVV10's least direct gap, at the zone-boundary point k = (0, 0, 1), is forbidden or nearly so: its Kane energy 2|p|²/m is under 0.01 eV. The first transition at that point whose mean Kane energy is 1 eV or more lies 1.80 eV higher.", "Direct absorption that is under 1 per μm, but can still matter in a thick piece, begins at the least direct gap of 2.24 eV.", "The polarisations' onsets lie close together: their spread, from where one reaches 1 per μm to where all do, is 0.03 eV.", "Up to 9 eV, the mean ε₂, smoothed by 0.1 eV, has 6 peaks, of which the lowest in energy and the most prominent are 0.77 at 2.8 eV, 2.8 at 3.3 eV, 3.6 at 5.9 eV and 2.4 at 7.5 eV.", "The mean index rises by 0.1723 from 656 to 486 nm, for an Abbe number of 6.1, which doesn't count, since the crystal absorbs at or near those wavelengths.", "Sunlight (AM1.5G) offers 10.2 mA/cm² above the band gap of 2.22 eV, of which a film 500 nm thick on a mirror, with no reflection at its front, absorbs 4.1. With only the radiative loss of a perfect absorber with that gap, a film's efficiency would be 7.2%. That is as uncertain as the absorption near the edge.", "The shift exceeds the gap that it corrects, so the strength of the absorption near the edge is uncertain. Where that absorption is strong, the index is uncertain too, even at long wavelengths. In a magnet one shift for all transitions is crude, and those within an ion's own shell, which colour many such crystals, are missing.", "The remaining notes are on the crystal's structure and ground state.", "The crystal's structure is within 0.1 Å of space group I4/mmm.", "The crystal's relaxation began in space group Fm-3m with 9 atoms in the primitive cell, and didn't keep that symmetry.", "The magnetic order is undecided, since the lowest states are too close to rank with confidence.", "The gap depends on the order: in r²SCAN+U+rVV10 and on the same k-points, another state, with opposed spins and no net moment, has a gap that is 0.29 eV wider."]}, "run_times": {"this_property": ["HSE06 single point with band energies (9 atoms, 3×3×3 k-mesh, bands at 5 k-points, spin-polarised): 17 s on 16 vCPUs (Intel Xeon).", "r²SCAN+U+rVV10 single point with independent-particle optics (9 atoms, 6×6×6 k-mesh, 84 bands, k·p interpolation between the k-points, spin-polarised): 33 s on 16 vCPUs (Intel Xeon).", "r²SCAN+U+rVV10 single point with independent-particle optics (9 atoms, 6×6×6 k-mesh, 1 k-point for the optics, 19 empty bands, spin-polarised): 27 s on 16 vCPUs (Intel Xeon).", "Together these used 21 vCPU-minutes."]}}